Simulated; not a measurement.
{"material": "SrVO₃ on Si(111)", "family": "metallic compounds on silicon and germanium", "design": {"semiconductor": "Si", "face": "(111)", "contact": "SrVO3"}, "name": "SrVO₃ on Si(111)", "semiconductor": "Si", "semiconductor_face": "(111)", "contact": "SrVO3", "contact_structure": "relaxed from COD 1512117", "contact_space_group": "Pm-3m", "spin": "none, so any magnetic order is left out", "terminating_element": null, "segregated_element": null, "method": "Periodic cells of alternating semiconductor and contact, each with two interfaces and its own orientation of the contact, which takes the strain. The learned potential PET-MAD chose each cell's endings and arrangement. Our DFT code then relaxed all but the semiconductor's middle in r²SCAN (PAW, 480 eV). A barrier joins r²SCAN's Fermi level to the bulk's HSE06 band edges through the electrostatic potential in that middle, with spin–orbit coupling in the valence edge. It and the interface energy are means of the cell's two interfaces. The interface energy is against the bulk semiconductor and the strained contact, whose strain energy is the learned potential's, at the chemical potentials given, and against the pure element for any added atoms. A relaxation has settled once its forces are under 0.12 eV/Å and the next step promises under 0.03 eV, or once they are under 0.35 eV/Å and two steps have gained under 0.03 eV.", "check_against_measurements": {"summary": "This method failed its comparison with measurements on such contacts. Against published barriers of 12 compound contacts on Si and Ge, half of them sputtered nitrides and most with one reading, it was 0.30 eV off (root mean square). The difference between two contacts was 0.36 eV off, which is worse than the 0.26 eV of predicting none, and had the right sign in only 7 of 18 pairs that differ by 0.2 eV or more. Three of the nitrides, including the worst miss, had an amorphous layer at the interface, which the calculation lacks, but it fails without them too. SiGe and interface energies are unchecked. So these values are this method's, and aren't known to be a real contact's.", "properties": {}}, "notes": ["every interface is clean and at 0 K; the search lets the outer 3 to 4 Å of each crystal mix, which for a reactive metal can take up most or all of the contact, as that may be only 11 Å thick", "the search is short and can miss the lowest arrangement, and the barriers have no image lowering or band bending", "the k-mesh is shifted to leave out the zone's centre, so states at a band's very edge aren't sampled; a negative barrier means that the Fermi level lies in the band, and its size is rough", "VASP supplied the band edges' small steps from the k-mesh to the true extrema, and the spin–orbit shift"], "caution": "Some of these results are doubtful; see the notes after them.", "electron_barrier_eV": 0.59, "hole_barrier_eV": 0.53, "hse06_band_gap_eV": 1.12, "interface_energy_J_per_m2": -1.08, "values_are": "means over the cells", "cells_without_a_result": 0, "barrier_standard_error_eV": 0.14, "barrier_standard_error_is": "from the 0.14 eV by which such a contact's cells usually scatter", "chemical_potentials_against_the_elements_eV": {"Si": 0.0, "Sr": -5.05, "V": -5.05, "O": -1.68}, "cells": [{"contact_face": "(111)", "contact_strains_percent": [6.6, 6.6], "area_angstrom2": 115.3, "formula": "O86Si132Sr28V23", "electron_barrier_eV": 0.59, "hole_barrier_eV": 0.53, "interface_energy_J_per_m2": -1.08, "k_mesh": [4, 4, 1], "largest_force_eV_per_angstrom": 0.057, "relaxation_settled": true, "thickest_mixed_layer_angstrom": 1.6, "contact_atoms": 137, "contact_atoms_over_3.6_angstrom_from_the_semiconductors": 92, "structure_from_the_learned_potential": {"lattice_angstrom": [[11.539, 0.0, 0.0], [-5.77, 9.993, 0.0], [-4.06, 1.468, 38.003]], "species": ["V", "V", "V", "V", "O", "O", "Sr", "O", "O", "Sr", "Sr", "O", "O", "O", "O", "O", "O", "O", "O", "Sr", "V", "V", "V", "O", "Sr", "Sr", "O", "O", "Sr", "O", "Sr", "O", "O", "O", "O", "O", "O", "O", "Si", "Si", "Si", "Si", "Si", "Si", "O", "Si", "Si", "Si", "Si", "Si", "Si", "Si", "Si", "Si", "Si", "Si", "Si", "Si", "Si", "Si", "Si", "Si", "Si", "Si", "Si", "Si", "Si", "Si", "Si", "Si", "Si", "Si", "Si", "Si", "Si", "Si", "Si", "Si", "Si", "Si", "Si", "Si", "Si", "Si", "Si", "Si", "Si", "Si", "Si", "Si", "Si", "Si", "Si", "Si", "Si", "Si", "Si", "Si", "Si", "Si", "Si", "Si", "Si", "Si", "Si", "Si", "Si", "Si", "Si", "Si", "Si", "Si", "Si", "Si", "Si", "Si", "Si", "Si", "Si", "Si", "Si", "Si", "Si", "Si", "Si", "Si", "Si", "Si", "Si", "Si", "Si", "Si", "Si", "Si", "Si", "Si", "Si", "Si", "Si", "Si", "Si", "Si", "Si", "Si", "Si", "Si", "Si", "Si", "Si", "Si", "Si", "Si", "Si", "Si", "Si", "Si", "Si", "Si", "Si", "Si", "Si", "Si", "Si", "Si", "Si", "O", "Si", "Si", "Si", "Si", "Si", "O", "Si", "O", "O", "O", "O", "O", "O", "O", "O", "O", "O", "Sr", "Sr", "Sr", "O", "Sr", "O", "V", "V", "V", "V", "O", "O", "O", "O", "O", "O", "Sr", "O", "Sr", "O", "Sr", "O", "O", "O", "Sr", "O", "V", "V", "V", "V", "O", "O", "O", "O", "Sr", "Sr", "Sr", "Sr", "O", "O", "O", "O", "O", "O", "O", "O", "V", "V", "V", "V", "O", "O", "O", "O", "Sr", "Sr", "Sr", "Sr", "O", "O", "O", "O", "O", "O", "O", "O", "V", "V", "V", "V", "O", "O", "O", "O", "Sr", "Sr", "Sr", "Sr", "O", "O", "O", "O", "O", "O", "O", "O"], "cartesian_positions_angstrom": [[5.26, 8.176, -14.909], [-0.544, 8.124, -14.85], [2.208, 3.328, -14.856], [8.159, 3.307, -14.766], [2.329, 1.386, -13.871], [5.309, 6.582, -13.835], [-3.398, 6.527, -13.77], [3.888, 4.242, -13.784], [1.043, 3.855, -13.689], [-0.555, 1.575, -13.756], [5.111, 1.661, -13.688], [6.641, 4.126, -13.744], [-4.875, 8.993, -13.754], [0.876, 9.218, -13.71], [3.697, 9.083, -13.723], [8.083, 1.54, -13.702], [-2.167, 8.93, -13.721], [-0.363, 6.827, -13.619], [9.339, 3.923, -13.512], [2.251, 6.41, -13.539], [-3.509, 9.928, -12.967], [2.304, 9.922, -12.949], [5.216, 4.986, -12.888], [0.725, 0.656, -11.746], [-0.542, 4.866, -11.592], [4.938, 8.281, -11.67], [4.103, 5.992, -11.679], [3.716, 0.483, -11.699], [-0.515, 8.482, -11.555], [5.267, 3.417, -11.643], [7.748, 3.118, -11.513], [6.835, 5.995, -11.548], [2.175, 8.498, -11.38], [9.253, 0.596, -11.355], [6.747, 0.721, -11.345], [-2.24, 6.727, -11.351], [1.692, 5.443, -11.111], [-4.13, 8.524, -10.834], [-3.683, 6.869, -10.64], [2.196, 9.936, -10.528], [3.152, 5.397, -10.459], [1.277, 0.146, -10.3], [4.37, 3.336, -10.239], [3.38, 1.137, -10.186], [-1.913, 3.554, -10.026], [-1.885, 3.409, -8.405], [-0.02, 6.719, -8.488], [3.712, 6.562, -8.344], [7.714, 6.648, -8.292], [-5.709, 9.961, -8.266], [5.685, 3.328, -8.227], [2.02, 9.966, -8.193], [3.913, 0.028, -8.163], [1.905, 3.297, -8.141], [5.723, 7.695, -7.541], [-0.003, 4.542, -7.512], [7.688, 4.428, -7.513], [9.691, 1.175, -7.512], [-1.883, 7.739, -7.479], [1.857, 7.721, -7.471], [5.841, 1.117, -7.441], [1.944, 1.095, -7.386], [3.792, 4.419, -7.38], [7.693, 4.442, -5.104], [5.77, 7.773, -5.104], [9.616, 1.11, -5.104], [0.0, 4.442, -5.104], [-1.923, 7.773, -5.104], [1.923, 1.11, -5.104], [3.846, 4.442, -5.104], [1.923, 7.773, -5.104], [5.77, 1.11, -5.104], [-1.923, 5.552, -4.318], [-3.846, 8.883, -4.318], [0.0, 2.221, -4.318], [1.923, 5.552, -4.318], [0.0, 8.883, -4.318], [3.846, 2.221, -4.318], [5.77, 5.552, -4.318], [3.846, 8.883, -4.318], [7.693, 2.221, -4.318], [-1.923, 5.552, -1.963], [-3.846, 8.883, -1.963], [0.0, 2.221, -1.963], [1.923, 5.552, -1.963], [0.0, 8.883, -1.963], [3.846, 2.221, -1.963], [5.77, 5.552, -1.963], [3.846, 8.883, -1.963], [7.693, 2.221, -1.963], [0.0, 6.662, -1.178], [-1.923, 9.993, -1.178], [1.923, 3.331, -1.178], [3.846, 6.662, -1.178], [1.923, 9.993, -1.178], [5.77, 3.331, -1.178], [-3.846, 6.662, -1.178], [0.0, 0.0, -1.178], [-1.923, 3.331, -1.178], [0.0, 6.662, 1.178], [-1.923, 9.993, 1.178], [1.923, 3.331, 1.178], [3.846, 6.662, 1.178], [1.923, 9.993, 1.178], [5.77, 3.331, 1.178], [-3.846, 6.662, 1.178], [5.77, 9.993, 1.178], [-1.923, 3.331, 1.178], [1.923, 7.773, 1.963], [5.77, 1.11, 1.963], [3.846, 4.442, 1.963], [5.77, 7.773, 1.963], [9.616, 1.11, 1.963], [7.693, 4.442, 1.963], [-1.923, 7.773, 1.963], [1.923, 1.11, 1.963], [0.0, 4.442, 1.963], [1.923, 7.773, 4.318], [5.77, 1.11, 4.318], [3.846, 4.442, 4.318], [5.77, 7.773, 4.318], [9.616, 1.11, 4.318], [7.693, 4.442, 4.318], [-1.923, 7.773, 4.318], [1.923, 1.11, 4.318], [0.0, 4.442, 4.318], [3.846, 8.883, 5.104], [7.693, 2.221, 5.104], [5.77, 5.552, 5.104], [-3.846, 8.883, 5.104], [0.0, 2.221, 5.104], [-1.923, 5.552, 5.104], [0.0, 8.883, 5.104], [3.846, 2.221, 5.104], [1.923, 5.552, 5.104], [5.806, 5.566, 7.412], [-0.09, 2.234, 7.403], [3.882, 2.164, 7.435], [7.81, 2.148, 7.426], [3.832, 8.859, 7.459], [1.883, 5.549, 7.47], [-1.937, 5.624, 7.498], [-0.059, 8.866, 7.528], [-3.921, 8.999, 7.604], [5.881, 3.292, 7.939], [1.891, 3.256, 8.016], [3.858, 6.609, 8.204], [-3.882, 6.733, 8.272], [1.906, 9.913, 8.28], [-1.91, 3.407, 8.305], [11.361, 0.127, 8.402], [-0.004, 6.662, 8.422], [3.846, 0.025, 8.478], [6.087, 3.258, 10.182], [1.912, 3.19, 10.284], [3.923, 6.467, 10.541], [7.66, 6.662, 10.615], [2.286, 9.783, 10.616], [-1.758, 3.251, 10.664], [4.015, 4.103, 10.718], [10.376, 0.463, 10.74], [0.032, 6.636, 10.871], [4.158, 0.077, 10.937], [6.257, 1.264, 11.376], [7.72, 4.4, 11.382], [5.656, 9.192, 11.408], [0.285, 4.33, 11.455], [-2.04, 7.734, 11.594], [2.148, 7.512, 11.598], [5.68, 7.548, 11.644], [2.988, 1.949, 11.959], [3.986, 3.278, 12.228], [9.974, 1.256, 12.936], [6.359, 1.742, 12.95], [7.377, 4.418, 13.002], [0.665, 4.172, 13.071], [-2.656, 7.485, 13.138], [2.574, 7.367, 13.215], [5.526, 7.336, 13.287], [2.392, 1.792, 13.45], [8.929, 2.334, 13.551], [-0.176, 1.635, 13.698], [3.768, 9.804, 13.624], [4.141, 5.166, 13.625], [-4.42, 9.56, 13.622], [-1.736, 4.889, 13.714], [-1.46, 9.67, 13.833], [1.146, 9.502, 13.801], [-0.218, 7.258, 13.859], [7.13, 2.896, 14.456], [-1.499, 8.146, 14.62], [1.036, 2.886, 14.62], [4.015, 8.205, 14.706], [5.634, 3.616, 14.996], [2.58, 3.987, 15.413], [7.077, 1.388, 15.55], [-0.251, 3.79, 15.599], [8.283, 3.884, 15.608], [-3.245, 8.785, 15.673], [4.027, 1.45, 15.564], [5.427, 8.902, 15.605], [1.143, 6.364, 15.699], [3.951, 6.518, 15.584], [7.044, 6.424, 15.747], [2.609, 8.805, 15.749], [-1.844, 6.319, 15.724], [1.282, 1.442, 15.784], [9.802, 1.398, 15.856], [-0.243, 8.828, 15.909], [3.815, 4.704, 16.793], [-1.755, 4.738, 16.82], [-4.54, 9.731, 16.799], [1.178, 9.654, 16.899], [5.555, 0.632, 17.841], [2.544, 5.499, 17.779], [-0.239, 0.544, 17.84], [-3.172, 5.531, 17.881], [1.1, 3.016, 17.895], [-1.748, 8.023, 17.846], [6.928, 3.054, 17.807], [4.095, 8.044, 17.873], [2.661, 0.445, 17.834], [-0.304, 5.536, 17.81], [8.406, 0.525, 17.861], [5.356, 5.297, 17.496], [3.903, 3.048, 17.643], [1.187, 8.056, 17.938], [-1.74, 3.05, 17.822], [-4.646, 7.969, 17.833], [4.03, 1.322, 18.868], [1.104, 6.376, 18.932], [9.821, 1.37, 18.911], [7.039, 6.431, 19.034], [2.587, 2.171, 19.947], [-0.314, 7.164, 20.009], [8.336, 2.208, 19.971], [5.492, 7.09, 19.919], [-1.697, 4.657, 19.983], [-4.627, 9.741, 19.983], [4.075, 4.671, 20.014], [1.153, 9.752, 19.985], [-0.309, 2.222, 19.989], [-3.218, 7.228, 20.018], [5.454, 2.298, 19.96], [2.642, 7.137, 19.994], [1.143, 4.684, 19.971], [-1.666, 9.709, 19.974], [6.901, 4.752, 19.949], [4.105, 9.647, 19.976], [1.156, 3.061, 21.084], [-1.671, 8.089, 21.091], [6.918, 3.017, 21.02], [4.007, 8.004, 21.01], [-0.271, 3.922, 22.16], [-3.146, 8.952, 22.142], [5.501, 3.924, 22.186], [2.635, 8.874, 22.062], [6.885, 6.325, 22.213], [9.854, 1.334, 21.996], [1.166, 6.314, 22.037], [3.988, 1.416, 21.993], [8.386, 3.917, 22.091], [5.603, 8.774, 22.124], [2.59, 3.85, 22.132], [-0.251, 8.863, 22.114], [-1.798, 6.388, 22.171], [1.1, 1.367, 22.164], [4.105, 6.347, 22.169], [6.915, 1.386, 22.121]]}, "structure_relaxed_in_r2scan": {"lattice_angstrom": [[11.539, 0.0, 0.0], [-5.77, 9.993, 0.0], [-4.057, 1.461, 37.986]], "species": ["V", "V", "V", "V", "O", "O", "Sr", "O", "O", "Sr", "Sr", "O", "O", "O", "O", "O", "O", "O", "O", "Sr", "V", "V", "V", "O", "Sr", "Sr", "O", "O", "Sr", "O", "Sr", "O", "O", "O", "O", "O", "O", "O", "Si", "Si", "Si", "Si", "Si", "Si", "O", "Si", "Si", "Si", "Si", "Si", "Si", "Si", "Si", "Si", "Si", "Si", "Si", "Si", "Si", "Si", "Si", "Si", "Si", "Si", "Si", "Si", "Si", "Si", "Si", "Si", "Si", "Si", "Si", "Si", "Si", "Si", "Si", "Si", "Si", "Si", "Si", "Si", "Si", "Si", "Si", "Si", "Si", "Si", "Si", "Si", "Si", "Si", "Si", "Si", "Si", "Si", "Si", "Si", "Si", "Si", "Si", "Si", "Si", "Si", "Si", "Si", "Si", "Si", "Si", "Si", "Si", "Si", "Si", "Si", "Si", "Si", "Si", "Si", "Si", "Si", "Si", "Si", "Si", "Si", "Si", "Si", "Si", "Si", "Si", "Si", "Si", "Si", "Si", "Si", "Si", "Si", "Si", "Si", "Si", "Si", "Si", "Si", "Si", "Si", "Si", "Si", "Si", "Si", "Si", "Si", "Si", "Si", "Si", "Si", "Si", "Si", "Si", "Si", "Si", "Si", "Si", "Si", "Si", "Si", "Si", "O", "Si", "Si", "Si", "Si", "Si", "O", "Si", "O", "O", "O", "O", "O", "O", "O", "O", "O", "O", "Sr", "Sr", "Sr", "O", "Sr", "O", "V", "V", "V", "V", "O", "O", "O", "O", "O", "O", "Sr", "O", "Sr", "O", "Sr", "O", "O", "O", "Sr", "O", "V", "V", "V", "V", "O", "O", "O", "O", "Sr", "Sr", "Sr", "Sr", "O", "O", "O", "O", "O", "O", "O", "O", "V", "V", "V", "V", "O", "O", "O", "O", "Sr", "Sr", "Sr", "Sr", "O", "O", "O", "O", "O", "O", "O", "O", "V", "V", "V", "V", "O", "O", "O", "O", "Sr", "Sr", "Sr", "Sr", "O", "O", "O", "O", "O", "O", "O", "O"], "cartesian_positions_angstrom": [[5.267, 8.184, -14.877], [-0.522, 8.133, -14.846], [2.228, 3.325, -14.84], [8.133, 3.287, -14.763], [2.329, 1.396, -13.856], [5.318, 6.574, -13.833], [-3.352, 6.504, -13.741], [3.898, 4.228, -13.767], [1.044, 3.876, -13.681], [-0.569, 1.598, -13.733], [5.08, 1.682, -13.637], [6.639, 4.128, -13.716], [-4.856, 9.0, -13.766], [0.911, 9.178, -13.731], [3.719, 9.087, -13.722], [8.092, 1.517, -13.714], [-2.168, 8.947, -13.69], [-0.388, 6.817, -13.593], [9.336, 3.899, -13.49], [2.207, 6.37, -13.5], [-3.506, 9.934, -12.967], [2.302, 9.912, -12.951], [5.227, 4.992, -12.886], [0.714, 0.643, -11.752], [-0.556, 4.856, -11.574], [4.932, 8.265, -11.657], [4.07, 5.995, -11.687], [3.718, 0.503, -11.682], [-0.533, 8.469, -11.551], [5.257, 3.418, -11.618], [7.754, 3.099, -11.517], [6.79, 6.036, -11.54], [2.168, 8.478, -11.376], [9.243, 0.579, -11.339], [6.742, 0.7, -11.373], [-2.26, 6.714, -11.329], [1.68, 5.407, -11.027], [-4.12, 8.539, -10.817], [-3.704, 6.878, -10.622], [2.18, 9.917, -10.531], [3.165, 5.413, -10.433], [1.245, 0.149, -10.291], [4.38, 3.337, -10.211], [3.364, 1.124, -10.171], [-1.937, 3.539, -10.02], [-1.905, 3.404, -8.396], [-0.03, 6.728, -8.504], [3.716, 6.576, -8.333], [7.704, 6.65, -8.28], [-5.723, 9.955, -8.251], [5.699, 3.325, -8.213], [2.018, 9.955, -8.194], [3.932, 0.009, -8.165], [1.873, 3.304, -8.054], [5.719, 7.696, -7.534], [-0.038, 4.564, -7.514], [7.687, 4.434, -7.503], [9.684, 1.179, -7.511], [-1.889, 7.731, -7.47], [1.843, 7.713, -7.465], [5.846, 1.112, -7.44], [1.959, 1.072, -7.395], [3.799, 4.423, -7.387], [7.693, 4.442, -5.104], [5.77, 7.773, -5.104], [9.616, 1.11, -5.104], [0.0, 4.442, -5.104], [-1.923, 7.773, -5.104], [1.923, 1.11, -5.104], [3.846, 4.442, -5.104], [1.923, 7.773, -5.104], [5.77, 1.11, -5.104], [-1.923, 5.552, -4.318], [-3.846, 8.883, -4.318], [0.0, 2.221, -4.318], [1.923, 5.552, -4.318], [0.0, 8.883, -4.318], [3.846, 2.221, -4.318], [5.77, 5.552, -4.318], [3.846, 8.883, -4.318], [7.693, 2.221, -4.318], [-1.923, 5.552, -1.963], [-3.846, 8.883, -1.963], [0.0, 2.221, -1.963], [1.923, 5.552, -1.963], [0.0, 8.883, -1.963], [3.846, 2.221, -1.963], [5.77, 5.552, -1.963], [3.846, 8.883, -1.963], [7.693, 2.221, -1.963], [0.0, 6.662, -1.178], [-1.923, 9.993, -1.178], [1.923, 3.331, -1.178], [3.846, 6.662, -1.178], [1.923, 9.993, -1.178], [5.77, 3.331, -1.178], [-3.846, 6.662, -1.178], [0.0, 0.0, -1.178], [-1.923, 3.331, -1.178], [0.0, 6.662, 1.178], [-1.923, 9.993, 1.178], [1.923, 3.331, 1.178], [3.846, 6.662, 1.178], [1.923, 9.993, 1.178], [5.77, 3.331, 1.178], [-3.846, 6.662, 1.178], [5.77, 9.993, 1.178], [-1.923, 3.331, 1.178], [1.923, 7.773, 1.963], [5.77, 1.11, 1.963], [3.846, 4.442, 1.963], [5.77, 7.773, 1.963], [9.616, 1.11, 1.963], [7.693, 4.442, 1.963], [-1.923, 7.773, 1.963], [1.923, 1.11, 1.963], [0.0, 4.442, 1.963], [1.923, 7.773, 4.318], [5.77, 1.11, 4.318], [3.846, 4.442, 4.318], [5.77, 7.773, 4.318], [9.616, 1.11, 4.318], [7.693, 4.442, 4.318], [-1.923, 7.773, 4.318], [1.923, 1.11, 4.318], [0.0, 4.442, 4.318], [3.846, 8.883, 5.104], [7.693, 2.221, 5.104], [5.77, 5.552, 5.104], [-3.846, 8.883, 5.104], [0.0, 2.221, 5.104], [-1.923, 5.552, 5.104], [0.0, 8.883, 5.104], [3.846, 2.221, 5.104], [1.923, 5.552, 5.104], [5.801, 5.573, 7.414], [-0.11, 2.235, 7.401], [3.874, 2.162, 7.434], [7.801, 2.153, 7.429], [3.83, 8.882, 7.467], [1.875, 5.558, 7.471], [-1.94, 5.64, 7.489], [-0.061, 8.868, 7.525], [-3.939, 9.011, 7.606], [5.865, 3.3, 7.942], [1.879, 3.259, 7.993], [3.854, 6.623, 8.191], [-3.888, 6.74, 8.275], [1.89, 9.919, 8.287], [-1.928, 3.439, 8.279], [11.355, 0.145, 8.436], [-0.011, 6.67, 8.427], [3.841, 0.025, 8.471], [6.058, 3.268, 10.194], [1.897, 3.228, 10.263], [3.905, 6.477, 10.533], [7.652, 6.66, 10.629], [2.282, 9.828, 10.632], [-1.773, 3.205, 10.619], [3.993, 4.128, 10.728], [10.348, 0.546, 10.76], [0.018, 6.652, 10.9], [4.128, 0.097, 10.95], [6.23, 1.275, 11.385], [7.717, 4.392, 11.369], [5.65, 9.223, 11.367], [0.256, 4.329, 11.447], [-2.056, 7.753, 11.592], [2.149, 7.536, 11.601], [5.665, 7.583, 11.607], [2.947, 1.98, 11.954], [3.916, 3.331, 12.256], [9.998, 1.205, 12.954], [6.319, 1.728, 12.97], [7.365, 4.401, 12.996], [0.595, 4.137, 13.068], [-2.645, 7.476, 13.141], [2.568, 7.387, 13.22], [5.544, 7.382, 13.261], [2.372, 1.775, 13.452], [8.926, 2.299, 13.504], [-0.187, 1.603, 13.783], [3.751, 9.782, 13.686], [4.35, 5.162, 13.638], [-4.404, 9.53, 13.604], [-1.757, 4.874, 13.696], [-1.453, 9.647, 13.845], [1.16, 9.502, 13.798], [-0.201, 7.232, 13.815], [7.17, 2.868, 14.45], [-1.447, 8.11, 14.611], [1.025, 2.869, 14.623], [4.026, 8.203, 14.706], [5.671, 3.566, 15.018], [2.607, 3.994, 15.409], [7.13, 1.378, 15.517], [-0.256, 3.813, 15.624], [8.308, 3.856, 15.588], [-3.266, 8.8, 15.69], [4.048, 1.475, 15.51], [5.428, 8.89, 15.606], [1.216, 6.326, 15.604], [3.932, 6.534, 15.546], [7.093, 6.442, 15.77], [2.604, 8.79, 15.783], [-1.844, 6.325, 15.703], [1.31, 1.455, 15.812], [9.782, 1.382, 15.851], [-0.23, 8.755, 15.897], [3.789, 4.667, 16.802], [-1.685, 4.703, 16.786], [-4.519, 9.761, 16.784], [1.193, 9.594, 16.917], [5.57, 0.616, 17.793], [2.519, 5.486, 17.764], [-0.232, 0.541, 17.828], [-3.184, 5.537, 17.874], [1.105, 3.011, 17.908], [-1.733, 8.002, 17.844], [6.925, 3.059, 17.789], [4.135, 8.014, 17.876], [2.658, 0.444, 17.852], [-0.294, 5.542, 17.809], [8.424, 0.518, 17.878], [5.327, 5.292, 17.456], [3.895, 3.03, 17.645], [1.179, 8.057, 17.95], [-1.715, 3.042, 17.817], [-4.636, 7.938, 17.848], [4.01, 1.308, 18.876], [1.093, 6.336, 18.908], [9.851, 1.374, 18.877], [7.087, 6.427, 19.037], [2.602, 2.157, 19.953], [-0.299, 7.156, 20.02], [8.343, 2.22, 19.978], [5.512, 7.056, 19.909], [-1.702, 4.635, 19.98], [-4.644, 9.71, 19.983], [4.129, 4.695, 20.008], [1.162, 9.775, 19.98], [-0.302, 2.196, 19.977], [-3.205, 7.207, 20.022], [5.472, 2.28, 19.947], [2.676, 7.122, 19.988], [1.139, 4.67, 19.969], [-1.639, 9.704, 19.972], [6.911, 4.751, 19.931], [4.13, 9.614, 19.983], [1.177, 3.045, 21.104], [-1.63, 8.088, 21.121], [6.936, 3.003, 21.035], [3.999, 8.011, 21.032], [-0.261, 3.895, 22.155], [-3.121, 8.932, 22.142], [5.523, 3.901, 22.168], [2.651, 8.856, 22.058], [6.878, 6.304, 22.241], [9.869, 1.33, 21.979], [1.182, 6.303, 22.022], [4.028, 1.407, 21.989], [8.376, 3.908, 22.091], [5.595, 8.761, 22.124], [2.618, 3.866, 22.142], [-0.244, 8.862, 22.117], [-1.764, 6.395, 22.176], [1.11, 1.354, 22.168], [4.108, 6.35, 22.177], [6.926, 1.388, 22.118]]}}], "notes_on_the_results": {"notes": ["the chemical potentials given are in the middle of the range that the two crystals allow; the search could add or remove atoms at those, as if from a reservoir, and the interface energy includes what that gained; had the two crystals been their only source, with pure elements left over, the same cells would give about 1.1 J/m², or less if those elements reacted in turn", "in its cell the two crystals have mixed, so the interface isn't abrupt: the barrier there is that of the mixed layer found, and not of the contact's own crystal and face, and the interface energy includes the heat of that reaction, as far as this thin cell and short search let it go"]}, "run_times": ["structure search with the learned potential PET-MAD, 3 runs (218 to 269 atoms): 1,580 to 1,949 s each on 16 vCPUs (AMD EPYC).", "r²SCAN relaxation in our DFT code (269 atoms): 406 s on 16 vCPUs (AMD EPYC).", "r²SCAN single point in our DFT code (269 atoms): 1,136 s on 60 vCPUs (AMD EPYC)."]}